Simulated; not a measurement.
{"formula": "Rb2ReI2Br4", "space_group": "I4/m", "property": "effective masses", "method": {"name": "r²SCAN+rVV10 without spin–orbit coupling or phonons, as the bare bands' conductivity masses, averaged over each edge's carriers at 300 K", "program": "The DFT code and BoltzTraP2 26.3.1"}, "notes": ["A carrier's mass is the harmonic mean over directions.", "The distance to the next band is the least at one k-point, among the states within 0.1 eV of the edge.", "Spin–orbit coupling on its heavy atoms can change the masses markedly.", "The moments are held in their order, which a real crystal may have lost at 300 K. Another order, even of nearly the same energy, can halve or double a heavy mass.", "Values are capped at 50 mₑ. A heavier mass is only rough, and the interpolation's noise can make it far too light.", "The remaining notes are on the crystal's structure and ground state.", "Without a U, the gap in r²SCAN+rVV10 of a compound with moments on an open d shell can be several times too narrow.", "With spin–orbit coupling a gap in r²SCAN+rVV10 is usually too narrow, so it needn't be nearer the real one than the gap without.", "The magnetic orders were compared without spin–orbit coupling, which is strong on Re, and can change which is lowest.", "r²SCAN+rVV10 can choose the wrong magnetic order, or give one to a crystal that really has none."], "caution": "Some of these results are doubtful; see the notes after them.", "structure": {"cell": {"a": 7.528, "c": 10.949}, "sites": [["Rb", "4d", 0, 0.5, 0.25], ["Re", "2a", 0, 0, 0], ["I", "4e", 0, 0, 0.2498], ["Br", "8h", 0.2093, 0.2612, 0]], "relaxed_in": "r²SCAN+rVV10", "starting_structure": "a calculated one, made by putting other elements into a structure from the Materials Project or the Crystallography Open Database and relaxing it with the learned potential PET-OMat"}, "values": {"electron_mass_mₑ": 3.8, "electron_masses_by_direction_mₑ": {"in the ab plane": 3.2, "along c": 6.6}, "electron_density_of_states_mass_mₑ": 5.8, "effective_density_of_conduction_states_at_300_K_per_cm3": 3.5e+20, "distance_to_the_next_conduction_band_of_its_spin_eV": 0.0, "hole_mass_mₑ": 2.2, "hole_masses_by_direction_mₑ": {"in the ab plane": 1.5, "along c": "over 50"}, "hole_density_of_states_mass_mₑ": 2.8, "effective_density_of_valence_states_at_300_K_per_cm3": 1.2e+20, "distance_to_the_next_valence_band_of_its_spin_eV": 0.11}, "ground_state": {"method": "r²SCAN+rVV10", "program": "dft", "energy_above_hull_meV_per_atom": 9, "magnetic_order": "antiferromagnetic"}, "notes_on_the_results": {"notes": ["Holes: 1.50 mₑ in the ab plane and 84 along c, with a harmonic mean of 2.23. Their density-of-states mass, with all bands and valleys, is 2.83 mₑ. At the edge's own wavevector, the next band of its spin lies 0.21 eV lower. Among the states within 0.1 eV of the edge, that vertical distance falls to about 0.11 eV.", "HSE06 puts a band edge in another valley, so the masses may differ from these.", "The magnetic cell is twice as large as the crystal's primitive cell. That folds the bands, so the next band can be the same one, brought from another wavevector."], "on_the_method": {"known_error": "We have no test on magnets or on bands as narrow as its electrons', whose masses depend strongly on the functional, and whose real carriers often hop as small polarons."}}, "run_times": {"this_property": ["r²SCAN+rVV10 single point with band energies, 5 runs (18 atoms, 64 k-points, spin-polarised): from 31 s (bands at 20 k-points) to 2.5 min (bands at 320 k-points) on 16 vCPUs (Intel Xeon), summing to 7.2 min.", "BoltzTraP2, band interpolation and Boltzmann transport (18 atoms, 16 bands, 377 irreducible k-points): 5 s on 4 vCPUs (AMD EPYC).", "Together these used 1.9 vCPU-hours."]}}